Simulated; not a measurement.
{"formula": "RbCeHgTe3", "space_group": "Cmcm", "property": "refractive index and optical absorption", "method": {"name": "r²SCAN+rVV10 by independent particles, moved to HSE06's gap, without excitons, local fields, phonons or spin–orbit coupling", "program": "dft", "known_error": "We have no test on magnets, and in our tests on 54 other crystals with direct gaps over 1.2 eV, it missed the refractive index measured below the gap by 3% on average."}, "notes": ["Spin–orbit coupling, which is left out, splits a partly filled f shell, and may change the gap and this spectrum markedly.", "The onsets share the error of HSE06's gap. We have no test on such magnets, and in our tests on 44 magnetic insulators of 3d metals HSE06 missed the measured gap by 0.7 eV on average.", "The remaining notes are on the crystal's structure and ground state.", "r²SCAN leaves the 4f electron of trivalent Ce at the Fermi level, which can make an insulator a metal. A partly filled 4f shell has several states in r²SCAN, and a calculation can end in one that is up to 0.1 eV per atom above the lowest.", "Beside the open 4f shell of trivalent Ce, Eu or Yb, the gap in r²SCAN+rVV10 usually opens at the 4f levels, and was 4 to 8 times too narrow in our tests on five oxides.", "r²SCAN+rVV10 can choose the wrong magnetic order, or give one to a crystal that really has none."], "caution": "Some of these results are doubtful; see the notes after them.", "structure": {"cell": {"a": 4.592, "b": 15.905, "c": 11.989}, "sites": [["Rb", "4c", 0, 0.2479, 0.25], ["Ce", "4a", 0, 0, 0], ["Hg", "4c", 0, 0.5405, 0.25], ["Te", "4c", 0, 0.9271, 0.25], ["Te", "8f", 0, 0.3646, 0.5532]], "relaxed_in": "r²SCAN+rVV10", "starting_structure": "a calculated one from the Open Quantum Materials Database"}, "values": {"refractive_index_at_long_wavelengths": 2.55, "electronic_permittivity": 6.5, "refractive_index_at_589_nm": 2.8, "refractive_index_at_589_nm_by_polarisation": {"along a": 2.83, "along b": 2.68, "along c": 2.89}, "birefringence_at_long_wavelengths": 0.155, "birefringence_at_589_nm": 0.212, "abbe_number": null, "onset_of_direct_absorption_at_1_per_μm_eV": 2.5, "onset_above_band_gap_eV": 0.71, "onset_of_direct_absorption_at_10_per_μm_eV": 3.04, "direct_absorption_at_589_nm_per_μm": 0.39, "efficiency_of_an_ideal_solar_cell_0.5_μm_thick_by_direct_absorption_percent": 9.8}, "ground_state": {"method": "r²SCAN+rVV10", "program": "dft", "energy_above_hull_meV_per_atom": 0, "magnetic_order": "antiferromagnetic"}, "notes_on_the_results": {"notes": ["Every transition is moved up by 0.99 eV, which makes the least direct gap 1.79 eV, as in HSE06. That is also its band gap.", "The transition across r²SCAN+rVV10's least direct gap is forbidden or nearly so: its Kane energy 2|p|²/m is under 0.01 eV. The first transition at that point whose mean Kane energy is 1 eV or more lies 0.63 eV higher.", "Direct absorption that is under 1 per μm, but can still matter in a thick piece, begins at the least direct gap of 1.79 eV.", "Some polarisation reaches 1 per μm at 2.42 eV, and at 2.60 eV all of them do, a spread of 0.18 eV. By axis, it is first reached at 2.42 eV along a, 2.57 eV along b and 2.60 eV along c.", "Up to 9 eV, the mean ε₂, smoothed by 0.1 eV, has peaks of 11 at 4.6 eV, 7.6 at 6.0 eV and 7.5 at 7.1 eV.", "Light of 589 nm lies above the direct gap, so the index there is the real part of a complex one, which we haven't tested and which can change fast with the wavelength. The mean index rises by 0.3003 from 656 to 486 nm, for an Abbe number of 6.0, which doesn't count, since the crystal absorbs at or near those wavelengths.", "Sunlight (AM1.5G) offers 19.9 mA/cm² above the band gap of 1.79 eV, of which a film 500 nm thick on a mirror, with no reflection at its front, absorbs 7.3. With only the radiative loss of a perfect absorber with that gap, a film's efficiency would be 9.8%. That is as uncertain as the absorption near the edge.", "The shift exceeds the gap that it corrects, so the strength of the absorption near the edge is uncertain. Where that absorption is strong, the index is uncertain too, even at long wavelengths. In a magnet one shift for all transitions is crude, and those within an ion's own shell, which colour many such crystals, are missing. If p, d or f levels of Hg and Te form a band edge, spin–orbit coupling mixes them, which can brighten a weak or forbidden transition, though not one that parity forbids, and can shrink the spread between polarisations. r²SCAN+rVV10 misplaces the f levels of Ce, so the transitions from or to them are unreliable."]}, "run_times": {"this_property": ["HSE06 single point with band energies (24 atoms, 8 k-points, bands at 7 k-points, spin-polarised): 34 min on 32 vCPUs (Intel Xeon).", "r²SCAN+rVV10 single point with independent-particle optics, 2 runs (24 atoms, 48 k-points, spin-polarised): 6.1 min (1 k-point for the optics, 89 empty bands) and 53 min (196 empty bands, k·p interpolation between the k-points) on 16 vCPUs.", "Together these used 34 vCPU-hours."]}}